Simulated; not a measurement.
{"formula": "ZnSe", "space_group": "F-43m", "property": "the optical frequencies, with the atoms that move in each", "method": {"name": "lattice dynamics at Γ, starting from the crystal as relaxed in PBE+D3", "program": "our DFT code", "run_in": "PBE+D3", "as_run": ["Our DFT code calculated the vibrations at Γ by perturbation theory in PBE+D3, for the relaxed crystal."], "in_general": "The harmonic frequencies at the zone centre of the primitive cell are calculated in the ground state's own method and magnetic order, for a metal or an insulator. They leave out the longitudinal shift, anharmonicity and the rest of the zone, so they can't show that a crystal is stable. Against 15 or more crystals' measurements, r²SCAN's and HSE06's highest frequency was typically 2 or 3% off, more if soft. Our DFT code gives the force constants, or VASP the forces on displaced atoms, from which our own scripts take them. The scripts impose the crystal's symmetry and the acoustic sum rule, and find the modes."}, "notes": ["Our DFT code calculated the vibrations at Γ by perturbation theory in PBE+D3, for the relaxed crystal."], "structure": {"cell": {"a": 5.656}, "sites": [["Zn", "4a", 0, 0, 0], ["Se", "4c", 0.25, 0.25, 0.25]], "relaxed_in": "PBE+D3", "starting_structure": "a measured one from the Crystallography Open Database"}, "values": {"lowest_optical_vibration_at_Γ_in_cm⁻¹": 208, "highest_vibration_at_Γ_without_the_longitudinal_shift_in_cm⁻¹": 208}, "notes_on_the_results": {"notes": ["Optical vibrations at Γ in cm⁻¹: 208 (×3). Its kinetic energy is 55% Zn and 45% Se. In a polar crystal these are the transverse frequencies.", "Each element's frequency in cm⁻¹, if one of its atoms moved in every primitive cell, all in step, with the other atoms held, as a root mean square over sites and directions: Zn 154 and Se 140. That leaves out the forces between an atom and its own copies, the nearest 4.0 Å away, so an atom that moved alone could be far faster. The root mean square of all the frequencies at Γ, with the three acoustic ones as zero, is 147 cm⁻¹."]}, "run_times": {"this_calculation": ["Our DFT code, PBE+D3 DFPT Γ-point phonons with their ground state (2 atoms, 8×8×8 k-mesh): 18 s on 4 vCPUs (Intel Xeon)."]}}